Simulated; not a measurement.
{"formula": "MgNb4VO12", "space_group": "P1", "property": "magnetic ground state among collinear orders", "method": {"name": "r²SCAN+U (U = 1 eV on V)", "program": "dft", "known_error": "On oxides and halides with a U in our tests, it told rightly whether a magnet has a net moment or is an antiferromagnet in 158 of 184, missed measured ordered moments by 0.3 μB on average, and gave an order to 10 of 11 that really have none. Its competing phases and elements may have used one too. Put on one zero, their energies agreed within 0.13 meV per atom in nine of ten, but about one magnetic run in fifty ended in another state."}, "notes": ["The moments are spins alone, and a site's is that within a sphere whose radius is about 0.4 of its atom's shortest bond.", "In our tests on oxides, the gap in r²SCAN with a U missed measured ones by 0.5 eV on average, and was about as often too wide as too narrow."], "caution": "Some of these results are doubtful; see the notes after them.", "structure": {"cell": {"a": 5.144, "b": 5.516, "c": 7.707, "alpha": 84.37, "beta": 89.74, "gamma": 89.84}, "sites": [["Mg", "1a", 0, 0.0004, -0.0003], ["Nb", "1a", 0.0062, 0.4387, 0.7104], ["Nb", "1a", 0.0103, 0.4079, 0.2345], ["Nb", "1a", 0.5074, 0.9383, 0.7113], ["Nb", "1a", 0.5068, 0.9095, 0.2382], ["V", "1a", 0.5098, 0.5132, 0.0121], ["O", "1a", 0.118, 0.3952, 0.4576], ["O", "1a", 0.1957, 0.0817, 0.7796], ["O", "1a", 0.1991, 0.7046, 0.1333], ["O", "1a", 0.3088, 0.1957, 0.1355], ["O", "1a", 0.3182, 0.5809, 0.7799], ["O", "1a", 0.3958, 0.8981, 0.4614], ["O", "1a", 0.6402, 0.8704, 0.956], ["O", "1a", 0.6855, 0.5759, 0.2507], ["O", "1a", 0.7042, 0.2056, 0.6575], ["O", "1a", 0.8116, 0.7074, 0.6532], ["O", "1a", 0.8262, 0.0775, 0.2429], ["O", "1a", 0.8781, 0.3741, 0.9553]], "relaxed_in": "r²SCAN+U (U = 1 eV on V)", "starting_structure": "a calculated one from the Materials Project"}, "values": {"magnetic_order": "antiferromagnetic", "kind_of_order_is_decided_in_this_method": true, "net_moment_μB_per_formula_unit": 0.0, "site_moments_μB": {"V": [2.02, -2.02]}, "list_of_orders": [{"order": "the ground state's order (spins opposed in all of the V–V pairs at 5.14 Å, all at 5.52 Å and none at 7.71 Å)", "energy_meV_per_magnetic_atom": -6.9}, {"order": "spins opposed in all of the V–V pairs at 5.14 Å, all at 5.52 Å and all at 7.71 Å", "energy_meV_per_magnetic_atom": -6.8}, {"order": "spins opposed in none of the V–V pairs at 5.14 Å, all at 5.52 Å and none at 7.71 Å", "energy_meV_per_magnetic_atom": -6.6}, {"order": "spins opposed in none of the V–V pairs at 5.14 Å, all at 5.52 Å and all at 7.71 Å", "energy_meV_per_magnetic_atom": -6.5}, {"order": "parallel spins", "energy_meV_per_magnetic_atom": 0}]}, "ground_state": {"method": "r²SCAN+U", "program": "dft", "energy_above_hull_meV_per_atom": 65}, "notes_on_the_results": {"notes": ["By their coarse meshes of k-points, the list's energies can be several meV off.", "Learned potentials relaxed some other structures of this formula and put them higher, and DFT didn't calculate them, so one may still be lower.", "Spins are opposed in all of the V–V pairs at 5.14 Å and in all at 5.52 Å. The spins form alternating (110) layers, 3.8 Å apart.", "This is the lowest state found from nine collinear starts. The list's distances and energies, per V, are from rougher runs with fewer k-points, on the structure relaxed from parallel spins. With the full k-points, and relaxed only where that promised a gain, this state lies 6.9 meV per V below parallel spins. Relaxing this order promised next to no gain, so its structure is the one to which the parallel start relaxed. The list leaves out further states, from +0.1 up."]}}